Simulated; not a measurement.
{"formula": "La2MgFeC", "space_group": "P4/mmm", "property": "plasma frequency and Fermi velocity", "method": {"name": "r²SCAN", "program": "The DFT code and BoltzTraP2 26.3.1", "known_error": "In our tests on 28 metals, its plasma frequencies missed the measured ones by 13% in the median and were mostly too high, most of all in the magnets Fe and FeSn, at 1.7 and 2.6 times the measured."}, "notes": ["BoltzTraP2 interpolated the bands from 585 irreducible k-points. The sums over the Fermi surface are at 300 K, without spin–orbit coupling. The plasma frequency is Drude's, unscreened. All electrons are taken to have one mean free path λ, which isn't calculated. Correlations that make electrons heavier are left out.", "These are the figures of the magnetic order that is given, and can change much with that order.", "The remaining notes are on the crystal's structure and ground state.", "r²SCAN puts the magnetic metals Cr, Fe and Co too low in energy beside many of their compounds, so one that has been made can seem unstable, most of all where that element is among its competing phases.", "r²SCAN can give a metal moments that are too large, or that the real one lacks, and can choose the wrong order."], "values": {"plasma_frequency_eV": 2.16, "rms_fermi_velocity_1e5_m_per_s": 2.27, "resistivity_times_mean_free_path_1e-16_ohm_m2": 27.8, "lowest_plasma_frequency_eV": 1.85, "highest_plasma_frequency_eV": 2.29, "resistivity_times_mean_free_path_along_best_axis_1e-16_ohm_m2": 25.9, "resistivity_times_mean_free_path_along_worst_axis_1e-16_ohm_m2": 32.7}, "structure": {"cell": {"a": 5.47, "c": 3.799}, "sites": [["La", "2e", 0, 0.5, 0.5], ["Mg", "1a", 0, 0, 0], ["Fe", "1c", 0.5, 0.5, 0], ["C", "1d", 0.5, 0.5, 0.5]], "relaxed_in": "r²SCAN", "starting_structure": "a calculated one from the Alexandria database"}, "ground_state": {"method": "r²SCAN", "program": "dft", "energy_above_hull_meV_per_atom": 92, "magnetic_order": "antiferromagnetic"}, "notes_on_the_results": {"notes": ["The plasma frequency is 2.29 eV in the ab plane and 1.85 along c, with a root mean square of 2.16. On their own k-mesh, these sums have 0.79 states per eV and atom at the Fermi level.", "The resistivity times λ is 25.9 × 10⁻¹⁶ Ω m² in the ab plane and 32.7 along c, with a harmonic mean of 27.8."]}, "run_times": {"this_property": ["r²SCAN single point with band energies, 7 runs (10 atoms, 392 k-points, spin-polarised): from 13 s (bands at 48 k-points) to 43 s (bands at 245 k-points) on 16 vCPUs, summing to 3.7 min.", "BoltzTraP2, band interpolation and Boltzmann transport, 4 runs (10 atoms, 14 bands): from 3 s (48 irreducible k-points) to 5 s (585 irreducible k-points) on 4 vCPUs (AMD EPYC), summing to 15 s.", "Together these used 60 vCPU-minutes."]}}